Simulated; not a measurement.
{"formula": "CsCu2Cl3", "space_group": "Cmcm", "property": "Seebeck coefficient against doping and temperature", "of": {"carriers": "electrons"}, "method": {"name": "Boltzmann equation at a constant relaxation time, on HSE06's bands with spin–orbit coupling, as our own script fitted them to its levels and r²SCAN's", "program": "The DFT code and BoltzTraP2 26.3.1", "known_error": "In our only tests with gaps over 1 eV in r²SCAN, on three oxides and TiCoSb, whose gaps reach 2.2 eV, it fell short of all 14 measured coefficients, typically by a third."}, "notes": ["BoltzTraP2 interpolated the bands from 87 k-points that symmetry leaves distinct, and misses further points near the edges by about 1 meV.", "Each mass is that of one parabolic band with as many electrons and the same conductivity or Seebeck coefficient.", "The values without an axis are for grains of all orientations side by side.", "While one sign of carrier conducts, the coefficient depends on how the relaxation time changes with energy, and not on its length. The second set of values has scattering in proportion to the density of states, which in doped crystals missed measurements by more, nearly always falling short, and sometimes had the wrong sign.", "The highest power factor is sought among the dopings of 10¹⁷ to 10²¹ per cm³ that give the coefficient the carriers' own sign, and leave the Fermi level within 0.5 eV of the gap.", "Doping only moves the Fermi level in the static crystal's bands, which is crude at 10²¹ per cm³. Phonon drag and polarons are left out, and whether the crystal can be so doped or so heated isn't calculated.", "The remaining notes are on the crystal's structure and ground state.", "A real form can lie above another if it is made at high pressure or temperature. DFT can also misrank two forms, as r²SCAN puts rutile above anatase, and hcp Co above bcc.", "r²SCAN binds monovalent Cu in halides too weakly against divalent Cu and the metal, by 0.3 to 0.5 eV for each Cu atom in our tests against measurement. So it makes the real CuCl, CuBr and CuI unstable, and halides with less Cu too stable.", "r²SCAN+rVV10 puts Cu's and Ag's filled d levels too high, so such a compound's gap is typically 1 to 2 eV too narrow, and can close."], "caution": "Some of these results are doubtful; see the notes after them.", "values": {"net_doping_per_cm3": [1e+18, 1e+19, 1e+20, 1e+21], "seebeck_coefficient_microvolt_per_K": {"300 K": [-375, -187, -55, null], "600 K": [-464, -270, -104, null], "900 K": [-518, -322, -143, null]}, "seebeck_coefficient_with_scattering_by_density_of_states_microvolt_per_K": {"300 K": [-325, -145, -32, null], "600 K": [-414, -222, -67, null], "900 K": [-466, -270, -98, null]}, "seebeck_coefficient_by_axis_microvolt_per_K": {"a": {"300 K": [-374, -187, -55, null], "600 K": [-464, -270, -103, null], "900 K": [-517, -321, -142, null]}, "b": {"300 K": [-375, -187, -56, null], "600 K": [-465, -270, -105, null], "900 K": [-518, -322, -144, null]}, "c": {"300 K": [-375, -187, -55, null], "600 K": [-465, -270, -104, null], "900 K": [-518, -322, -144, null]}}, "conductivity_over_relaxation_time_1e18_per_ohm_m_s": {"300 K": [0.07, 0.69, 6.4, null], "600 K": [0.067, 0.67, 6.3, null], "900 K": [0.064, 0.64, 6.1, null]}, "conductivity_over_relaxation_time_by_axis_1e18_per_ohm_m_s": {"a": {"300 K": [0.069, 0.69, 6.4, null], "600 K": [0.067, 0.66, 6.2, null], "900 K": [0.064, 0.64, 6.0, null]}, "b": {"300 K": [0.07, 0.7, 6.5, null], "600 K": [0.068, 0.67, 6.4, null], "900 K": [0.065, 0.65, 6.2, null]}, "c": {"300 K": [0.069, 0.69, 6.4, null], "600 K": [0.067, 0.66, 6.3, null], "900 K": [0.064, 0.64, 6.1, null]}}, "fermi_level_above_the_conduction_band_bottom_eV": {"300 K": [-0.05, 0.03, 0.19, null], "600 K": [-0.15, -0.02, 0.17, null], "900 K": [-0.27, -0.09, 0.15, null]}, "conductivity_mass_in_electron_masses": {"300 K": [0.4, 0.41, 0.44, null], "600 K": [0.42, 0.42, 0.45, null], "900 K": [0.44, 0.44, 0.46, null]}, "seebeck_mass_in_electron_masses": {"300 K": [0.4, 0.4, 0.4, null], "600 K": [0.4, 0.4, 0.41, null], "900 K": [0.4, 0.4, 0.41, null]}, "highest_power_factor_over_relaxation_time_1e10_W_per_m_K2_s": {"300 K": 2.6, "600 K": 7.1, "900 K": 12}, "doping_at_that_power_factor_per_cm3": {"300 K": 2e+19, "600 K": 6e+19, "900 K": 1e+20}, "seebeck_coefficient_at_that_power_factor_microvolt_per_K": {"300 K": -130, "600 K": -137, "900 K": -138}, "gap_of_these_bands_eV": 3.69}, "structure": {"cell": {"a": 9.677, "b": 11.539, "c": 5.308}, "sites": [["Cs", "4c", 0, 0.1798, 0.25], ["Cu", "8e", 0.3352, 0, 0], ["Cl", "4c", 0, 0.6112, 0.25], ["Cl", "8g", 0.2177, 0.8745, 0.25]], "relaxed_in": "r²SCAN+rVV10", "starting_structure": "a measured one from the Crystallography Open Database"}, "ground_state": {"method": "r²SCAN+rVV10", "program": "dft", "energy_above_hull_meV_per_atom": 32, "magnetic_order": "none"}, "notes_on_the_results": {"notes": ["The bands are r²SCAN's, corrected by a fit to HSE06's own levels at 50 k-points. Near the edges the fit misses a point that is left out of it by about 17 meV, on average.", "The bands have a gap of 3.69 eV, against a gap of 2.32 eV in r²SCAN with spin–orbit coupling.", "Within 0.3 eV of their bottom, the conduction bands have minima at Γ (one valley). Near the valence band's top the fit misses one of HSE06's own levels by 71 meV.", "A null Seebeck coefficient at one doping is where the Fermi level would lie over 0.5 eV beyond the gap, which wasn't calculated.", "The remaining notes are on the crystal's structure and ground state.", "Its volume ends 6% smaller than in the measured structure from which it began, which is beyond the usual error.", "The crystal lies 32 meV per atom above another structure of this formula, one built by analogy with a form of CsCu₂BrCl₂, in space group P-1."]}, "run_times": {"this_property": ["r²SCAN single point, 2 runs (12 atoms): 9 s (32 k-points) and 21 s (128 k-points) on 4 vCPUs (AMD EPYC).", "r²SCAN single point with band energies, 2 runs (12 atoms, 32 k-points): 10 s (bands at 4 k-points) and 27 s (bands at 56 k-points) on 4 vCPUs (AMD EPYC).", "r²SCAN+SOC single point with band energies, 4 runs (12 atoms, 32 k-points): from 9 s (bands at 8 k-points) to 23 s (bands at 47 k-points) on 16 vCPUs, summing to 63 s.", "Gaussian-process model of a hybrid's correction to the bands, 4 runs: 2 s each on 4 vCPUs (AMD EPYC), summing to 8 s.", "HSE06+SOC single point with band energies, 3 runs (12 atoms, 16 k-points, light settings): from 1.8 min (bands at 12 k-points) to 5.5 min (bands at 18 k-points) on 16 vCPUs, summing to 9.5 min.", "BoltzTraP2, band interpolation and Boltzmann transport (12 atoms, 14 bands, 87 irreducible k-points): 5 s on 4 vCPUs (AMD EPYC).", "BoltzTraP2, band interpolation and search for valleys (12 atoms, 14 bands, 87 irreducible k-points): 2 s on 4 vCPUs (AMD EPYC).", "Together these used 2.9 vCPU-hours."]}}